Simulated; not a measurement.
{"formula": "CdGeP2", "space_group": "I-42d", "property": "spin–orbit splittings at the band edges", "method": {"name": "r²SCAN with spin–orbit coupling", "program": "dft", "known_error": "In our tests on 11 semiconductors with no atom heavier than tellurium, r²SCAN's split-off energies were typically 5% under the measured ones (in Carrier and Wei, arXiv:cond-mat/0403409), while its gaps are usually too narrow, and its spin splittings have had only one test against measurement (Sakano et al., arXiv:1205.3005)."}, "notes": ["The bands, and so the gap, were made self-consistent with spin–orbit coupling, with no atom moved.", "The remaining notes are on the crystal's structure and ground state.", "The gap in r²SCAN is typically 20 to 30% too narrow, by our tests."], "values": {"r²SCAN_gap_without_the_coupling_eV": 1.25, "r²SCAN_gap_with_the_coupling_eV": 1.25, "valence_top_at": "Γ", "conduction_bottom_at": "Γ", "valence_spin_splitting_meV": 0, "valence_spin_splitting_coefficient_α_eV_Å": "under 0.05", "conduction_spin_splitting_meV": 0, "conduction_spin_splitting_coefficient_α_eV_Å": "under 0.05"}, "measured": ["The measured band gap is 1.7 eV, a direct gap, at room temperature, by electroreflectance, on a single crystal, taken here to be of the form with space group I-42d (Miller, thesis, 1974).", "A measured gap includes the effects of vibrations and of spin–orbit coupling, which usually narrow it, and an optical one is lower again by the exciton's binding. Where the gap is indirect, a value that isn't said to be direct or indirect may be the lowest direct gap.", "Measured: band gap 1.8 eV (0 K).", "Measured: band gap 1.72 eV (chalcopyrite).", "Measured: band gap 1.8 eV (chalcopyrite, 298 K)."], "structure": {"cell": {"a": 5.76, "c": 10.828}, "sites": [["Cd", "4a", 0, 0, 0], ["Ge", "4b", 0, 0, 0.5], ["P", "8d", 0.2834, 0.25, 0.125]], "relaxed_in": "r²SCAN", "starting_structure": "a measured one from the Crystallography Open Database"}, "ground_state": {"method": "r²SCAN", "program": "dft", "energy_above_hull_meV_per_atom": 0, "magnetic_order": "none"}, "notes_on_the_results": {"notes": ["Without the coupling, the valence edge at Γ has three levels within 232 meV. With it, the second pair of levels there lies 208 meV lower than the first, and the third 270 meV lower. The closest fit to one threefold level has a split-off energy of 84 meV. That doesn't count as a value, since unrelated levels can fit an energy so far under their spread by chance.", "Without the coupling, the conduction edge isn't a threefold level that lies clear of the other bands, so it gets no split-off energy.", "Spins at the valence edge: the band's two branches lie within 1 meV of each other. Near Γ they have no splitting that is linear in k, or one with a coefficient under 0.05 eV Å.", "Spins at the conduction edge: the band's two branches lie within 1 meV of each other. Near Γ they have no splitting that is linear in k, or one with a coefficient under 0.05 eV Å."]}, "run_times": {"this_property": ["r²SCAN+SOC single point with band energies (8 atoms, 75 k-points, with a search for the band edges): 32 s on 16 vCPUs (AMD EPYC)."]}}